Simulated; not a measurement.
{"formula": "MnPtGa", "space_group": "P-62m", "property": "plasma frequency and Fermi velocity", "method": {"name": "r²SCAN", "program": "The DFT code and BoltzTraP2 26.3.1", "known_error": "In our tests on 28 metals, its plasma frequencies missed the measured ones by 13% in the median and were mostly too high, most of all in the magnets Fe and FeSn, at 1.7 and 2.6 times the measured."}, "notes": ["BoltzTraP2 interpolated the bands from 851 irreducible k-points. The sums over the Fermi surface are at 300 K, without spin–orbit coupling. The plasma frequency is Drude's, unscreened. All electrons are taken to have one mean free path λ, which isn't calculated. Correlations that make electrons heavier are left out.", "These are the figures of the magnetic order that is given, and can change much with that order.", "The remaining notes are on the crystal's structure and ground state.", "r²SCAN can give a metal moments that are too large, or that the real one lacks, and can choose the wrong order.", "r²SCAN's large moments on Mn made several metals' volumes over 5% too large in our tests."], "values": {"plasma_frequency_eV": 4.17, "rms_fermi_velocity_1e5_m_per_s": 4.92, "resistivity_times_mean_free_path_1e-16_ohm_m2": 17.1, "lowest_plasma_frequency_eV": 4.06, "highest_plasma_frequency_eV": 4.22, "resistivity_times_mean_free_path_along_best_axis_1e-16_ohm_m2": 14.7, "resistivity_times_mean_free_path_along_worst_axis_1e-16_ohm_m2": 18.5, "spin_polarisation_of_current_percent": 65}, "structure": {"cell": {"a": 7.267, "c": 2.976}, "sites": [["Mn", "3f", 0.3774, 0, 0], ["Pt", "1a", 0, 0, 0], ["Pt", "2d", "1/3", "2/3", 0.5], ["Ga", "3g", 0.7063, 0, 0.5]], "relaxed_in": "r²SCAN", "starting_structure": "a calculated one from the Alexandria database"}, "ground_state": {"method": "r²SCAN", "program": "dft", "energy_above_hull_meV_per_atom": 27, "magnetic_order": "ferromagnetic"}, "notes_on_the_results": {"notes": ["The plasma frequency is 4.22 eV in the ab plane and 4.06 along c, with a root mean square of 4.17.", "The resistivity times λ is 18.5 × 10⁻¹⁶ Ω m² in the ab plane and 14.7 along c, with a harmonic mean of 17.1.", "The mean plasma frequency is 3.79 eV for the majority spin and 1.74 eV for the minority spin, which add in squares. In these sums the two spins have 0.16 and 0.25 states per eV and atom, with root-mean-square velocities of 7.21 and 2.62 × 10⁵ m/s. With one relaxation time, the current's spin polarisation is 65%, in favour of the majority spin.", "The remaining notes are on the crystal's structure and ground state.", "The crystal lies 27 meV per atom above another structure of this formula, a measured one (COD 1523336) in space group P6_3/mmc."]}, "run_times": {"this_property": ["r²SCAN single point with band energies, 8 runs (9 atoms, 882 k-points, spin-polarised): from 14 s (bands at 72 k-points) to 47 s (bands at 320 k-points) on 16 vCPUs (AMD EPYC), summing to 4.5 min.", "BoltzTraP2, band interpolation and Boltzmann transport, 4 runs (9 atoms, 12 bands): from 15 s (144 irreducible k-points) to 27 s (851 irreducible k-points) on 4 vCPUs (Intel Xeon), summing to 77 s.", "Together these used 77 vCPU-minutes."]}}